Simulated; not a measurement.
{"formula": "RbPuGeS3", "space_group": "P2_1/m", "property": "band gap", "method": {"name": "HSE06, without phonons or spin–orbit coupling", "program": "dft", "known_error": "We have no test on such magnets, and in our tests on four magnetic dioxides of actinides HSE06 missed the measured gap by 0.3 eV on average."}, "notes": ["The least direct gap is taken within one spin.", "HSE06 with spin–orbit coupling isn't set up here for magnets.", "Spin–orbit coupling, which is left out, splits a partly filled f shell, and may change this gap markedly.", "Coordinates of k are in the reciprocal axes of the conventional cell.", "The remaining notes are on the crystal's structure and ground state.", "A partly filled 5f shell has several states in r²SCAN, and a calculation can end in one that is up to 0.1 eV per atom above the lowest, with another gap and another ranking of the magnetic orders.", "r²SCAN puts the filled 5f levels of plutonium too high and the empty ones too low, so the real gap may be much wider than r²SCAN's.", "The ground state's two gaps alone don't show whether spin–orbit coupling has inverted the bands.", "r²SCAN+rVV10 can choose the wrong magnetic order, or give one to a crystal that really has none."], "caution": "The crystal's structure or ground state is in some doubt; see the notes after the results.", "structure": {"cell": {"a": 8.42, "b": 3.925, "c": 10.916, "beta": 107.46}, "sites": [["Rb", "2e", 0.2482, 0.25, 0.2882], ["Pu", "2e", 0.6486, 0.25, 0.155], ["Ge", "2e", 0.1289, 0.25, 0.5613], ["S", "2e", 0.0997, 0.25, 0.7643], ["S", "2e", 0.5922, 0.25, 0.8922], ["S", "2e", 0.678, 0.25, 0.4198]], "relaxed_in": "r²SCAN+rVV10", "starting_structure": "a calculated one from the Alexandria database"}, "values": {"band_gap_eV": 1.42, "gap_type": "between opposite spins", "valence_top_at": "zone-boundary point k = (0.5, 0, −0.5)", "conduction_bottom_at": "Γ", "least_direct_gap_eV": 1.49, "least_direct_gap_at": "Γ", "band_gap_with_spin_orbit_eV": null}, "ground_state": {"method": "r²SCAN+rVV10", "program": "dft", "energy_above_hull_meV_per_atom": 84, "band_gap_eV": 0.59, "band_gap_with_spin_orbit_eV": 0.36, "magnetic_order": "ferromagnetic", "kind_of_order_is_decided_in_this_method": false}, "notes_on_the_results": {"notes": ["The valence top is in the majority spin, and the conduction bottom in the other.", "The remaining notes are on the crystal's structure and ground state.", "The ground state's moments on plutonium are the spins alone, without the orbital moments that spin–orbit coupling brings. The real moments on plutonium, and their order, may be quite different, or they may vanish.", "The magnetic order is undecided, since the lowest states are too close to rank with confidence.", "A run with spin–orbit coupling can settle in several states, so it was started both afresh and from the saved density of a run without the coupling. The start from the density gives the values with the coupling, since it ended 28 meV per Pu atom below the fresh start, which had a gap of 0.29 eV. These starts can't rule out a still lower state. Each run that read the density was on the DFT code, and its time includes a repeat of the run that saved it."]}, "run_times": {"this_property": ["HSE06 single point with band energies, 2 runs (12 atoms, 30 k-points, bands at 11 k-points, spin-polarised): 5.5 to 7.1 min each on 16 vCPUs (AMD EPYC).", "PBEsol+U single point, 3 runs (12 atoms, 8 k-points, spin-polarised): 23 s to 1.7 min each on 4 vCPUs (Intel Xeon), summing to 2.9 min.", "PBEsol+U search for the lowest filling of the orbitals (12 atoms, 8 k-points, spin-polarised, light settings): 3.2 min on 4 vCPUs (Intel Xeon).", "Together these used 3.8 vCPU-hours."]}}